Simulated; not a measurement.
{"series": "The ions of MoClₙI, in the gas", "what_changes": "the number of Cl ligands, n", "about": "These values are gathered from the members' own records, and the series may have further members that aren't given here. A pair of members is compared in the methods that have both. The methods disagree on it if two put it in opposite orders, each by more than any stated margin, and it's otherwise too close to tell if one is within that margin. Signs are counted likewise. A percentage is null where the mean size is within the margin. Agreement between methods doesn't show that they're right.", "quantities": [{"quantity": "the vertical ionisation energy, in eV", "methods_and_checks": ["Single points in PySCF, in a triple-zeta basis with diffuse functions (quadruple zeta for CCSD(T)), on ωB97X-D3(BJ) structures, with a shared spin–orbit shift and, unless the value is vertical, zero-point energy. A member may never have been made. The check that follows covers only the members that are marked as within it. On 24 measured vertical ionisation energies of transition metals' compounds (d⁰ and d¹⁰ halides and oxides, metallocenes and two carbonyls), ωB97M-V is off by a mean of 0.22 eV (2.3%), which passes the limit of 5% that was set beforehand, as do its trends."], "members": [{"member": "MoI", "note": "The spin–orbit shift, which is only rough for a transition metal's ions, is 0.22 eV for this value.", "ωB97M-V": 7.86, "PBE0-D3(BJ)": 7.96, "r²SCAN-D4": 8.08, "B2GP-PLYP-D3(BJ)": 7.86, "CCSD(T)": 7.96}, {"member": "MoClI", "ωB97M-V": 8.59, "PBE0-D3(BJ)": 8.44, "r²SCAN-D4": 8.27, "B2GP-PLYP-D3(BJ)": 8.35, "CCSD(T)": 8.37}, {"member": "MoCl2I", "note": "In the reference determinant of B2GP-PLYP-D3(BJ), MoCl2I⁺ at the neutral's structure is a mixture of spins (⟨S²⟩ is 2.39, against 2.00 for a pure triplet), which makes B2GP-PLYP-D3(BJ) less sure.", "ωB97M-V": 9.0, "PBE0-D3(BJ)": 8.79, "r²SCAN-D4": 8.53, "B2GP-PLYP-D3(BJ)": 8.74, "CCSD(T)": 8.72}, {"member": "MoCl3I", "note": "ωB97M-V is 0.35 eV from CCSD(T) for this value, so the main value is unsure.", "ωB97M-V": 8.79, "PBE0-D3(BJ)": 8.57, "r²SCAN-D4": 8.3, "B2GP-PLYP-D3(BJ)": 8.21, "CCSD(T)": 8.44}, {"member": "MoCl4I", "note": "ωB97M-V is 0.44 eV from CCSD(T) for this value, so the main value is unsure. CCSD(T) is unsure, since its triples move it by 0.62 eV for this value.", "ωB97M-V": 9.3, "PBE0-D3(BJ)": 8.96, "r²SCAN-D4": 8.61, "B2GP-PLYP-D3(BJ)": 8.53, "CCSD(T)": 8.85}], "agreement": {"margin": 0.05, "all methods": {"on_each_member's_sign": {"agree": 5, "disagree": 0}, "on_each_pair's_order": {"agree": 8, "disagree": 2}}, "PBE0-D3(BJ) against ωB97M-V": {"on_each_member's_sign": {"agree": 5, "disagree": 0}, "on_each_pair's_order": {"agree": 10, "disagree": 0}, "mean_difference": -0.164, "mean_absolute_difference_as_percent_of_the_mean_size": 2.3, "mean_absolute_difference_in_changes_between_members_as_percent_of_their_mean_size": 28.9}, "r²SCAN-D4 against ωB97M-V": {"on_each_member's_sign": {"agree": 5, "disagree": 0}, "on_each_pair's_order": {"agree": 9, "disagree": 0, "too_close_to_tell": 1}, "mean_difference": -0.35, "mean_absolute_difference_as_percent_of_the_mean_size": 5.0, "mean_absolute_difference_in_changes_between_members_as_percent_of_their_mean_size": 60.5}, "B2GP-PLYP-D3(BJ) against ωB97M-V": {"on_each_member's_sign": {"agree": 5, "disagree": 0}, "on_each_pair's_order": {"agree": 8, "disagree": 2}, "mean_difference": -0.37, "mean_absolute_difference_as_percent_of_the_mean_size": 4.2, "mean_absolute_difference_in_changes_between_members_as_percent_of_their_mean_size": 57.1}, "CCSD(T) against ωB97M-V": {"on_each_member's_sign": {"agree": 5, "disagree": 0}, "on_each_pair's_order": {"agree": 10, "disagree": 0}, "mean_difference": -0.24, "mean_absolute_difference_as_percent_of_the_mean_size": 3.2, "mean_absolute_difference_in_changes_between_members_as_percent_of_their_mean_size": 37.4}}}, {"quantity": "the adiabatic ionisation energy, in eV", "methods_and_checks": ["Single points in PySCF, in a triple-zeta basis with diffuse functions (quadruple zeta for CCSD(T)), on ωB97X-D3(BJ) structures, with a shared spin–orbit shift and, unless the value is vertical, zero-point energy. A member may never have been made. Each ion has the lowest form that any start reached. Other isomers weren't searched for, and may lie lower. The check that follows covers only the members that are marked as within it. On 23 measured adiabatic ionisation energies of transition metals' compounds (small oxides, carbonyls, Cp compounds and three monofluorides), ωB97M-V is off by a mean of 0.22 eV (2.9%), which passes the limit of 5% that was set beforehand, as do its trends."], "members": [{"member": "MoI", "note": "The spin–orbit shift, which is only rough for a transition metal's ions, is 0.20 eV for this value.", "ωB97M-V": 7.85, "PBE0-D3(BJ)": 7.83, "r²SCAN-D4": 7.83, "B2GP-PLYP-D3(BJ)": 7.76, "CCSD(T)": 7.78}, {"member": "MoClI", "ωB97M-V": 8.49, "PBE0-D3(BJ)": 8.36, "r²SCAN-D4": 8.24, "B2GP-PLYP-D3(BJ)": 8.23, "CCSD(T)": 8.32}, {"member": "MoCl2I", "ωB97M-V": 8.84, "PBE0-D3(BJ)": 8.67, "r²SCAN-D4": 8.48, "B2GP-PLYP-D3(BJ)": 8.49, "CCSD(T)": 8.64}, {"member": "MoCl3I", "ωB97M-V": 8.7, "PBE0-D3(BJ)": 8.49, "r²SCAN-D4": 8.31, "B2GP-PLYP-D3(BJ)": 8.21, "CCSD(T)": 8.45}, {"member": "MoCl4I", "note": "ωB97M-V is 0.37 eV from CCSD(T) for this value, so the main value is unsure. The triplet of MoCl4I⁺ lies too close to its singlet to be sure of its spin.", "ωB97M-V": 9.22, "PBE0-D3(BJ)": 8.91, "r²SCAN-D4": 8.65, "B2GP-PLYP-D3(BJ)": 8.53, "CCSD(T)": 8.85}], "agreement": {"margin": 0.05, "all methods": {"on_each_member's_sign": {"agree": 5, "disagree": 0}, "on_each_pair's_order": {"agree": 8, "disagree": 0, "too_close_to_tell": 2}}, "PBE0-D3(BJ) against ωB97M-V": {"on_each_member's_sign": {"agree": 5, "disagree": 0}, "on_each_pair's_order": {"agree": 10, "disagree": 0}, "mean_difference": -0.168, "mean_absolute_difference_as_percent_of_the_mean_size": 1.9, "mean_absolute_difference_in_changes_between_members_as_percent_of_their_mean_size": 21.4}, "r²SCAN-D4 against ωB97M-V": {"on_each_member's_sign": {"agree": 5, "disagree": 0}, "on_each_pair's_order": {"agree": 10, "disagree": 0}, "mean_difference": -0.318, "mean_absolute_difference_as_percent_of_the_mean_size": 3.7, "mean_absolute_difference_in_changes_between_members_as_percent_of_their_mean_size": 40.1}, "B2GP-PLYP-D3(BJ) against ωB97M-V": {"on_each_member's_sign": {"agree": 5, "disagree": 0}, "on_each_pair's_order": {"agree": 8, "disagree": 0, "too_close_to_tell": 2}, "mean_difference": -0.376, "mean_absolute_difference_as_percent_of_the_mean_size": 4.4, "mean_absolute_difference_in_changes_between_members_as_percent_of_their_mean_size": 46.3}, "CCSD(T) against ωB97M-V": {"on_each_member's_sign": {"agree": 5, "disagree": 0}, "on_each_pair's_order": {"agree": 10, "disagree": 0}, "mean_difference": -0.212, "mean_absolute_difference_as_percent_of_the_mean_size": 2.5, "mean_absolute_difference_in_changes_between_members_as_percent_of_their_mean_size": 22.0}}}, {"quantity": "the adiabatic electron affinity, in eV", "methods_and_checks": ["Single points in PySCF, in a triple-zeta basis with diffuse functions (quadruple zeta for CCSD(T)), on ωB97X-D3(BJ) structures, with a shared spin–orbit shift and, unless the value is vertical, zero-point energy. A member may never have been made. Each ion has the lowest form that any start reached. Other isomers weren't searched for, and may lie lower. The check that follows covers only the members that are marked as within it. On 36 measured adiabatic electron affinities of transition metals' compounds (mostly oxides and carbonyls, with only two halides), ωB97M-V is off by a mean of 0.20 eV (9.8%), which passes the limit of 12% that was set beforehand, as do its trends."], "members": [{"member": "MoI", "ωB97M-V": 1.38, "PBE0-D3(BJ)": 1.4, "r²SCAN-D4": 1.45, "B2GP-PLYP-D3(BJ)": 1.32, "CCSD(T)": 1.49}, {"member": "MoClI", "ωB97M-V": 2.64, "PBE0-D3(BJ)": 2.62, "r²SCAN-D4": 2.57, "B2GP-PLYP-D3(BJ)": 2.59, "CCSD(T)": 2.69}, {"member": "MoCl2I", "ωB97M-V": 2.74, "PBE0-D3(BJ)": 2.58, "r²SCAN-D4": 2.48, "B2GP-PLYP-D3(BJ)": 2.55, "CCSD(T)": 2.66}, {"member": "MoCl3I", "ωB97M-V": 3.03, "PBE0-D3(BJ)": 2.77, "r²SCAN-D4": 2.6, "B2GP-PLYP-D3(BJ)": 2.67, "CCSD(T)": 2.87}, {"member": "MoCl4I", "ωB97M-V": 4.42, "PBE0-D3(BJ)": 4.09, "r²SCAN-D4": 3.88, "B2GP-PLYP-D3(BJ)": 3.9, "CCSD(T)": 4.16}], "agreement": {"margin": 0.05, "all methods": {"on_each_member's_sign": {"agree": 5, "disagree": 0}, "on_each_pair's_order": {"agree": 8, "disagree": 1, "too_close_to_tell": 1}}, "PBE0-D3(BJ) against ωB97M-V": {"on_each_member's_sign": {"agree": 5, "disagree": 0}, "on_each_pair's_order": {"agree": 9, "disagree": 0, "too_close_to_tell": 1}, "mean_difference": -0.15, "mean_absolute_difference_as_percent_of_the_mean_size": 5.6, "mean_absolute_difference_in_changes_between_members_as_percent_of_their_mean_size": 14.5}, "r²SCAN-D4 against ωB97M-V": {"on_each_member's_sign": {"agree": 5, "disagree": 0}, "on_each_pair's_order": {"agree": 8, "disagree": 1, "too_close_to_tell": 1}, "mean_difference": -0.246, "mean_absolute_difference_as_percent_of_the_mean_size": 9.6, "mean_absolute_difference_in_changes_between_members_as_percent_of_their_mean_size": 24.4}, "B2GP-PLYP-D3(BJ) against ωB97M-V": {"on_each_member's_sign": {"agree": 5, "disagree": 0}, "on_each_pair's_order": {"agree": 9, "disagree": 0, "too_close_to_tell": 1}, "mean_difference": -0.236, "mean_absolute_difference_as_percent_of_the_mean_size": 8.3, "mean_absolute_difference_in_changes_between_members_as_percent_of_their_mean_size": 19.2}, "CCSD(T) against ωB97M-V": {"on_each_member's_sign": {"agree": 5, "disagree": 0}, "on_each_pair's_order": {"agree": 9, "disagree": 0, "too_close_to_tell": 1}, "mean_difference": -0.068, "mean_absolute_difference_as_percent_of_the_mean_size": 4.6, "mean_absolute_difference_in_changes_between_members_as_percent_of_their_mean_size": 14.7}}}, {"quantity": "the peak of the total cross section for ionisation by electrons, in Å²", "methods_and_checks": ["The binary-encounter-Bethe (BEB) model, on PySCF's Hartree–Fock orbitals with its threshold moved to DFT's ionisation energy, or on G₀W₀'s levels from ωB97X-D3(BJ). Both have core potentials beyond Ne. On 1 measured peak cross section of a transition metal's compound, BEB on Hartree–Fock's levels is off by 0.30 Å² (2.0%), but that is too few to judge."], "members": [{"member": "MoI", "BEB on Hartree–Fock's levels": 11.9, "BEB on G₀W₀'s levels": 13.2}, {"member": "MoClI", "BEB on Hartree–Fock's levels": 13.1, "BEB on G₀W₀'s levels": 14.9}, {"member": "MoCl2I", "BEB on Hartree–Fock's levels": 14.9, "BEB on G₀W₀'s levels": 17.4}, {"member": "MoCl3I", "BEB on Hartree–Fock's levels": 17.7, "BEB on G₀W₀'s levels": 20.4}, {"member": "MoCl4I", "BEB on Hartree–Fock's levels": 20.4, "BEB on G₀W₀'s levels": 24.1}], "agreement": {"BEB on G₀W₀'s levels against BEB on Hartree–Fock's levels": {"on_each_member's_sign": {"agree": 5, "disagree": 0}, "on_each_pair's_order": {"agree": 10, "disagree": 0}, "mean_difference": 2.4, "mean_absolute_difference_as_percent_of_the_mean_size": 15.4, "mean_absolute_difference_in_changes_between_members_as_percent_of_their_mean_size": 26.4}}}, {"quantity": "the mean static electronic polarisability, in Å³", "methods_and_checks": ["ωB97M-V without its VV10 term, in PySCF, with all electrons in x2c-TZVPPall and diffuse functions. The polarisability is the electronic part alone, from the dipole in small static fields. The check that follows covers only the members that are marked as within it. On 16 measured polarisabilities (of hydrides, halides, three metallocenes and OsO4), ωB97M-V is off by a mean of 0.31 Å³ (3.6%), which passes the limit of 6% that was set beforehand, as do its trends."], "members": [{"member": "MoI", "ωB97M-V": 13.1}, {"member": "MoClI", "ωB97M-V": 14.1}, {"member": "MoCl2I", "ωB97M-V": 15.8}, {"member": "MoCl3I", "ωB97M-V": 18.6}, {"member": "MoCl4I", "ωB97M-V": 21.8}]}]}